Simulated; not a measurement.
{"formula": "KY2Ti2O5S2", "space_group": "P4/mmm", "property": "a calculation that gave no result", "of": {"calculation": "magnetocrystalline anisotropy", "settings": {"functional": "r2SCAN", "self-consistent": false}}, "method": {"name": "magnetocrystalline anisotropy, for the crystal as relaxed in r²SCAN", "program": "dft"}, "notes": ["The remaining notes are on the crystal's structure and ground state.", "Without a U, r²SCAN can turn an insulating oxide or halide with moments into a metal.", "r²SCAN can give a metal moments that are too large, or that the real one lacks, and can choose the wrong order."], "caution": "The crystal's structure or ground state is in some doubt; see the notes after the results.", "structure": {"cell": {"a": 3.704, "c": 14.878}, "sites": [["K", "1a", 0, 0, 0], ["Y", "2g", 0, 0, 0.242], ["Ti", "2h", 0.5, 0.5, 0.3787], ["O", "1d", 0.5, 0.5, 0.5], ["O", "4i", 0, 0.5, 0.3329], ["S", "2h", 0.5, 0.5, 0.1497]], "relaxed_in": "r²SCAN", "starting_structure": "a measured one from the Crystallography Open Database"}, "ground_state": {"method": "r²SCAN", "program": "dft", "energy_above_hull_meV_per_atom": 47, "magnetic_order": "ferromagnetic", "kind_of_order_is_decided_in_this_method": false}, "notes_on_the_results": {"notes": ["The anisotropy is not settled, since the spins' response to spin–orbit coupling could not be solved.", "The remaining notes are on the crystal's structure and ground state.", "The magnetic order is undecided, since the lowest states are too close to rank with confidence.", "The Ti ions lie on a symmetry axis and, by a rough count from the net moment, may have their d level partly filled, and no run started from a Jahn–Teller distortion that alternates from ion to ion. So r²SCAN could have missed a gap that needs such a distortion, or an order of the orbitals or charges.", "The ground state's Fermi level lies about 0.5 eV above a gap of about 2.2 eV, with 1 electron between them for every 12 atoms."]}, "run_times": {"this_calculation": ["r²SCAN single point with force-theorem magnetic anisotropy, stopped by an error (12 atoms, 200 k-points, spin-polarised): 43 s on 16 vCPUs (AMD EPYC)."]}}